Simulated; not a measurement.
{"formula": "Ba8PdIn2", "space_group": "C2/m", "property": "plasma frequency and Fermi velocity", "method": {"name": "r²SCAN", "program": "The DFT code and BoltzTraP2 26.3.1", "known_error": "In our tests on 28 metals, its plasma frequencies missed the measured ones by 13% in the median and were mostly too high, most of all in the magnets Fe and FeSn, at 1.7 and 2.6 times the measured."}, "notes": ["BoltzTraP2 interpolated the bands from 947 irreducible k-points. The sums over the Fermi surface are at 300 K, without spin–orbit coupling. The plasma frequency is Drude's, unscreened. All electrons are taken to have one mean free path λ, which isn't calculated. Correlations that make electrons heavier are left out.", "These are the figures of the magnetic order that is given, and can change much with that order."], "caution": "The crystal's structure or ground state is in some doubt; see the notes after the results.", "structure": {"cell": {"a": 21.184, "b": 5.966, "c": 8.112, "beta": 107.53}, "sites": [["Ba", "4i", 0.0956, 0, 0.4148], ["Ba", "4i", 0.1531, 0, 0.9507], ["Ba", "4i", 0.2883, 0, 0.7072], ["Ba", "4i", 0.4723, 0, 0.2022], ["Pd", "2a", 0, 0, 0], ["In", "4i", 0.3172, 0, 0.2935]], "relaxed_in": "r²SCAN", "starting_structure": "a calculated one from the Alexandria database"}, "values": {"plasma_frequency_eV": 0.49, "rms_fermi_velocity_1e5_m_per_s": 1.2, "resistivity_times_mean_free_path_1e-16_ohm_m2": 274, "lowest_plasma_frequency_eV": 0.38, "highest_plasma_frequency_eV": 0.53, "resistivity_times_mean_free_path_along_best_axis_1e-16_ohm_m2": 226, "resistivity_times_mean_free_path_along_worst_axis_1e-16_ohm_m2": 412}, "ground_state": {"method": "r²SCAN", "program": "dft", "energy_above_hull_meV_per_atom": 42, "magnetic_order": "antiferromagnetic"}, "notes_on_the_results": {"notes": ["The plasma frequency is 0.38 eV at 26° from the normal to the ab plane and 0.53 across that direction, with a root mean square of 0.49. On their own k-mesh, these sums have 0.28 states per eV and atom at the Fermi level.", "The resistivity times λ is 226 × 10⁻¹⁶ Ω m² at 5° from [10−1], 243 along b and 412 at 23° from the normal to the ab plane, with a harmonic mean of 274.", "The remaining notes are on the crystal's structure and ground state.", "DFT often gives a metal weak moments that the real one lacks, so this one's may not be real."]}, "run_times": {"this_property": ["r²SCAN single point with band energies, 7 runs (11 atoms, 200 k-points, spin-polarised): from 1.9 min (bands at 58 k-points) to 3.0 min (bands at 947 k-points) on 16 vCPUs (AMD EPYC), summing to 18 min.", "BoltzTraP2, band interpolation and Boltzmann transport, 4 runs (11 atoms, 16 bands): from 3 s (58 irreducible k-points) to 7 s (947 irreducible k-points) on 4 vCPUs (AMD EPYC), summing to 16 s.", "Together these used 4.8 vCPU-hours."]}}